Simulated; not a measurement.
{"formula": "Rh2SnAs", "space_group": "Pmn2_1", "property": "relaxed structure and formation energy", "method": {"name": "r²SCAN", "program": "dft", "known_error": "On compounds other than oxides and halides in our tests, it missed measured formation enthalpies by 0.06 eV per atom and volumes by 1.6% on average. Its competing phases and elements may have used any of our builds. Put on one zero, their energies agreed within 0.13 meV per atom in nine of ten, but about one magnetic run in fifty ended in another state."}, "notes": ["A learned potential took the relaxation's first steps, and DFT finished it. No distortion of lower symmetry was looked for, except any that an order of spins or orbitals brings, so the crystal may be unstable against one.", "The values with spin–orbit coupling rest on a further run, with no atom moved. All the others leave it out.", "The hull is built from a list of measured and predicted phases of these elements, in the same method. Most of those were relaxed by a learned potential and then loosely by DFT, which in a few left the potential's cell as it was.", "In our tests the cohesive energies of 22 transition metals missed by 0.4 eV per atom on average, and a compound carries its elements' errors in proportion.", "The states at the Fermi level are averaged over about 0.1 eV.", "A label such as Rh1 counts that element's sites, in the structure's order.", "The formation energy is relative to fcc Rh, grey Sn and black As (not its usual form).", "r²SCAN puts grey tin, the reference for Sn, about 0.1 eV per atom too far below white tin, the metal (against the real difference in Mehl et al., arXiv:2010.07168). So a metal's formation energy can be about 0.1 eV too high for each Sn atom, as our fit to measured intermetallics also finds, with a wide scatter. That changes its energy above the hull only where elemental Sn is a competing phase."], "structure": {"cell": {"a": 3.697, "b": 5.792, "c": 6.321}, "sites": [["Rh", "2a", 0, 0.2293, 0], ["Rh", "2a", 0, 0.7638, 0.1004], ["Sn", "2a", 0, 0.552, 0.7141], ["As", "2a", 0, 0.0596, 0.3811]], "relaxed_in": "r²SCAN", "before_relaxation": {"source": "a calculated one from the Open Quantum Materials Database", "space_group": "Pmn2_1", "cell": {"a": 3.646, "b": 5.942, "c": 6.373}, "sites": [["Rh", "2a", 0, 0.2264, 0], ["Rh", "2a", 0, 0.7657, 0.1072], ["Sn", "2a", 0, 0.5519, 0.7206], ["As", "2a", 0, 0.0603, 0.3839]]}}, "values": {"formation_energy_eV_per_atom": -0.531, "energy_above_hull_meV_per_atom": 48, "cohesive_energy_eV_per_atom": 4.78, "band_gap_eV": 0.0, "states_at_fermi_level_per_eV_per_atom": 0.19, "unenhanced_sommerfeld_coefficient_mJ_per_K2_per_mol_of_atoms": 0.46, "density_g_per_cm3": 9.8, "volume_Å3_per_atom": 16.92, "magnetic_order": "none", "formation_energy_with_spin_orbit_eV_per_atom": -0.527, "band_gap_with_spin_orbit_eV": 0.0, "states_at_fermi_level_with_spin_orbit_per_eV_per_atom": 0.19, "dimensions_of_bonding": 3, "is_polar": true, "nearest_neighbours_Å": {"Rh–As": 2.47, "Rh–Sn": 2.6}, "neighbours": {"Rh1": "3 Sn (1 at 2.60 and 2 at 2.62 Å), 3 As at 2.60 Å and 4 Rh (1 at 2.77, 2 at 3.13 and 1 at 3.16 Å)", "Rh2": "3 As (1 at 2.47 and 2 at 2.53 Å), 3 Sn (2 at 2.70 and 1 at 2.73 Å) and 4 Rh (1 at 2.77, 2 at 3.13 and 1 at 3.16 Å)", "Sn": "6 Rh at 2.60 to 2.73 Å and 2 As at 3.10 Å [2 more As at 3.55 to 3.62 Å]", "As": "6 Rh (1 at 2.47, 2 at 2.53 and 3 at 2.60 Å) and 2 Sn at 3.10 Å"}, "shortest_distances_of_other_pairs_Å": {"Sn–Sn": 3.7}, "lowest_mixture_of_other_formulas": [{"formula": "RhSn", "space_group": "Pnma", "share_of_atoms": 0.5, "formation_energy_eV_per_atom": -0.488, "structure_is_by_analogy": true}, {"formula": "RhAs2", "space_group": "P2_1/c", "share_of_atoms": 0.25, "formation_energy_eV_per_atom": -0.568, "structure_is_from": "the Materials Project"}, {"formula": "Rh2As", "space_group": "Fm-3m", "share_of_atoms": 0.25, "formation_energy_eV_per_atom": -0.525, "structure_is_from": "the Materials Project"}], "energy_above_that_mixture_meV_per_atom": -14}, "notes_on_the_results": {"notes": ["Through its 3 As, each Rh shares a face with 1 Rh, and corners with 12 Rh (Rh–As–Rh 76 to 133°). That count leaves out Sn.", "The crystal lies 48 meV per atom above another structure of this formula, one from Alexandria in space group P2_1/c. That structure has a formation energy of −0.579 eV per atom and 16.9 Å³ per atom, and is listed with 16 atoms in its primitive cell. On its own mesh of k-points, that structure's gap is zero in r²SCAN.", "The RhSn in the mixture lies 27 meV per atom below a measured form, which is in space group P2_13 (COD 1538742).", "No lower state came from starting with parallel spins."]}, "run_times": {"relaxation_and_ground_state": ["The learned potential PET-MAD, first guess at the structure, which DFT may not use (8 atoms): 11 s on 4 vCPUs (AMD EPYC).", "r²SCAN single point, 5 runs (8 atoms): from 9 s (72 k-points, spin-polarised) to 22 s (224 k-points, spin-polarised, light settings) on 4 vCPUs (Intel Xeon), summing to 74 s.", "r²SCAN relaxation (8 atoms, 300 k-points, 8 steps): 18 s on 16 vCPUs (Intel Xeon).", "r²SCAN single point with band energies (8 atoms, 320 k-points, bands at 282 k-points): 9 s on 16 vCPUs (AMD EPYC).", "r²SCAN single point with density of states (8 atoms, 160 k-points, 1,280-point k-mesh for the density of states): 22 s on 16 vCPUs (AMD EPYC).", "r²SCAN+SOC single point with density of states (8 atoms, 160 k-points, 1,280-point k-mesh for the density of states): 73 s on 16 vCPUs (AMD EPYC).", "Together these used 38 vCPU-minutes."]}}